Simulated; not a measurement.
{"formula": "LaScO2S", "space_group": "P4mm", "property": "electronic permittivity and Born charges", "method": {"name": "HSE06 perturbation theory, with the ions held, on the structure from r²SCAN", "program": "dft", "known_error": "In our tests of HSE06 on 19 crystals without moments, the electronic permittivity was typically 2% from the measured one, and at worst 35% too low."}, "notes": ["The indices and the reflectance, at normal incidence, hold well below the gap and above the vibrations, and the polarisability is by Clausius and Mossotti's relation. A single permittivity is a mean over directions, and the single index and the reflectance follow from the mean electronic permittivity. The principal indices are listed lowest first, and the birefringence is their spread.", "Tensors have x along a and y in the plane of a and b, and a Born tensor is that of the atom at its site's listed position, with a row for each direction of the field.", "The structure's stability wasn't tested in HSE06.", "The remaining notes are on the crystal's structure and ground state.", "The gap in r²SCAN is typically 20 to 30% too narrow, by our tests."], "values": {"electronic_permittivity": 4.39, "refractive_index": 2.1, "principal_refractive_indices": [2.074, 2.106, 2.106], "birefringence": 0.032, "reflectance_below_the_gap": 0.125, "electronic_polarisability_Å3_per_formula_unit": 11.6, "electronic_permittivity_tensor": [[4.44, 0, 0], [0, 4.44, 0], [0, 0, 4.3]], "born_charges_e": [{"site": "La", "mean": 3.86, "tensor": [[4.27, 0, 0], [0, 4.27, 0], [0, 0, 3.03]]}, {"site": "Sc", "mean": 3.74, "tensor": [[3.65, 0, 0], [0, 3.65, 0], [0, 0, 3.91]]}, {"site": "O", "mean": -2.67, "tensor": [[-2.52, 0, 0], [0, -3.32, 0], [0, 0, -2.16]]}, {"site": "S", "mean": -2.26, "tensor": [[-2.08, 0, 0], [0, -2.08, 0], [0, 0, -2.63]]}]}, "structure": {"cell": {"a": 3.963, "c": 5.85}, "sites": [["La", "1a", 0, 0, 0], ["Sc", "1b", 0.5, 0.5, 0.35], ["O", "2c", 0.5, 0, 0.2405], ["S", "1b", 0.5, 0.5, 0.7776]], "relaxed_in": "r²SCAN", "starting_structure": "a calculated one from the Alexandria database"}, "ground_state": {"method": "r²SCAN", "program": "dft", "energy_above_hull_meV_per_atom": 29, "magnetic_order": "none"}, "run_times": {"this_property": ["HSE06 single point (5 atoms, 36 k-points): 9 s on 16 vCPUs (Intel Xeon).", "HSE06 DFPT permittivity and Born charges with their ground state (5 atoms, 36 k-points, further k-points of its own for the field's response): 25 s on 16 vCPUs (Intel Xeon).", "Together these used 9.1 vCPU-minutes."]}}